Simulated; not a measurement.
{"formula": "WCo3", "space_group": "P-6m2", "property": "dilute substitutional solute", "of": {"solute": "Si"}, "method": {"name": "r²SCAN supercell, relaxed in a fixed cell and corrected for its strain", "program": "dft", "known_error": "In pure non-magnetic metals, plain r²SCAN missed 22 measured heats of solution by 0.13 eV on average and up to 0.5, 32 changes of volume by 0.6 Å³ and up to 3.8, with transition metals' the worst, and 18 bindings with a vacancy by 0.07 eV and up to 0.2, and all three heats at saturation were 0.3 to 0.7 eV too high; no compound was checked; no magnet was checked in this functional."}, "notes": ["One atom of Si took the place of one of W or Co in an antiferromagnetic supercell of 104 atoms that repeats every 9.5 Å, and the atoms were relaxed in the fixed cell. Each of three unlike sites was calculated.", "No site between the atoms was calculated. Each relaxation kept its starting symmetry, so a lower form with less would have been missed. Zero-point motion and the entropy of vibrations are left out.", "An element's sites are numbered in the order in which the structure lists them.", "The values leave out spin–orbit coupling.", "The remaining notes are on the crystal's structure and ground state.", "r²SCAN can give a metal moments that are too large, or that the real one lacks, and can choose the wrong order."], "caution": "Some of these results are doubtful; see the notes after them.", "structure": {"cell": {"a": 2.624, "c": 8.227}, "sites": [["W", "1a", 0, 0, 0], ["Co", "1b", 0, 0, 0.5], ["Co", "2h", "1/3", "2/3", 0.2674]], "relaxed_in": "r²SCAN", "starting_structure": "an ordered model of a disordered alloy, made by putting other elements into a structure from the Materials Project or the Crystallography Open Database and relaxing it with the learned potential PET-OMat"}, "values": {"replaces": "W", "heat_of_solution_from_its_element_eV": -2.62, "chemical_potential_of_the_replaced_atom_for_that_heat_from_its_element_eV": 0.0, "heat_of_solution_at_saturation_eV": -1.46, "change_of_volume_Å3_per_solute_atom": -4.9}, "ground_state": {"method": "r²SCAN", "program": "dft", "energy_above_hull_meV_per_atom": 305, "magnetic_order": "antiferromagnetic"}, "notes_on_the_results": {"notes": ["Another defect let the crystal relax to a form that is 4 meV per atom lower, so the crystal may be unstable, though in a metal so small a gain may come from the sampling of k-points.", "Its heat of solution on W is −2.62 eV, counted from Si (space group Fd-3m), so dissolving it gives off heat. That is for the growth of the host that favours the solute most, with a chemical potential, counted from the element at 0 K, of 0.00 eV for W, in equilibrium with elemental Co. It would be −1.09 eV on Co1 and −0.77 eV on Co2, in the growth that favours each. At saturation the heat on W is −1.46 eV, with chemical potentials, counted from the elements at 0 K, of −1.16 eV for Si and 0.00 eV for W, in equilibrium with elemental Co and solid WCoSi from our own calculations. That heat depends on how stable solid WCoSi really is, for which only a predicted structure was used. With little or no cost even then, it may dissolve far beyond the dilute limit, or form a compound that isn't listed. The host lies 305 meV per atom above its competing phases, which set the chemical potentials. Its own atoms' are on average that much higher, and one element's may be several times that, which would shift the heats.", "Relaxing moves the nearest atoms: 6 W by 0.07 Å inwards on average; 6 Co by 0.01 Å outwards on average. By the cell's stress and the host's bulk modulus, each atom of Si would shrink the crystal by 4.9 Å³, or 40% of a mean atom's volume. The Si has next to no moment.", "The remaining notes are on the crystal's structure and ground state.", "Another structure of this formula, a measured one (COD 1524836) in space group P6_3/mmc, lies 217 meV per atom below the crystal."]}, "run_times": {"this_property": ["Choice of a supercell: 2 s on 16 vCPUs (Intel Xeon).", "r²SCAN single point, 3 runs (8 atoms, 1,404 k-points, spin-polarised): 80 to 85 s each on 16 vCPUs (AMD EPYC), summing to 4.2 min.", "r²SCAN single point, 3 runs (104 atoms, 108 k-points, spin-polarised): 12 to 39 min each on 32 vCPUs, summing to 78 min.", "r²SCAN relaxation in a fixed cell, 6 runs (104 atoms, 18 k-points, spin-polarised): from 8.3 min (5 steps) to 13 min (8 steps) on 16 vCPUs (AMD EPYC), summing to 60 min.", "Together these used 59 vCPU-hours.", "Its runs, timed or not, include those on the perfect crystal, but not any shared ones behind its elements' energies and its competing phases."]}}